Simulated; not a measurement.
{"material": "amorphous Si₃₉Ge₂₅S₃₆", "family": "selector and phase-change alloys", "design": {"base": "Ge", "second": "Si", "second_percent": 39, "third": "S", "third_percent": 36, "fourth": null, "fourth_percent": 0}, "nominal_atomic_percent": {"Ge": 25.0, "S": 36.0, "Si": 39.0}, "method": "One cell of this glass, which learned potentials quenched from the melt and DFT then relaxed. One cell's values scatter about the glass's. The melts were cooled under a load, which was chosen to bring six trial glasses near their measured densities. So fast a quench leaves more disorder than a real glass has, and the composition may really crystallise or unmix. VASP then calculated the cells in r²SCAN+rVV10 at one k-point, without spin. A cell counts as relaxed if no force is over 0.15 eV/Å. A learned potential proposes how the ions follow a strain or a field, and directions in which it slides are pinned. That can leave one cell's modulus a fifth too high. The moduli are Voigt's averages, an upper bound. Neighbours are counted within 0.4 Å of the sum of their covalent radii but not across four-membered rings, and their means are over the atoms. The mean bond length averages each kind of bond's median. The formation energy is from the elements' crystals and molecules, whose runs had their own cutoff and k-meshes, with no correction. The electrons' responses are plain r²SCAN's. The spectrum is of independent electrons on a finer mesh, with the empty bands raised by HSE06's shift. Tauc's line is fitted where α is 100,000 to 400,000 per cm. The index is at 1550 nm, from that spectrum alone. The index leaves out the defects' absorption, below the Tauc gap or under 0.25 eV in r²SCAN. A nearly gapless cell's index can be a fifth from the others'.", "check_against_measurements": {"summary": "Against measurements on chalcogenide films and glasses, this method's mean error, and its root-mean-square error in a change, were: density 3% low and 4% (32 cases, and 1 with no value); Young's modulus 14% low and 20% (32 cases); index 7% high and 11% (18 cases); dielectric constant κ 4% high and 24% (8 cases, and 2 with no value); Tauc gap 22% low and 29% (27 cases). Over amorphous materials of all sorts, they were 1% high and 2% for 50 bond lengths, and 1% high and 13% for 53 coordination numbers. Between like materials the Tauc gap did no better than predicting no change. There were too few cases to judge dielectric constant κ. No formation energy or thermal conductivity was compared.", "properties": {"density": {"bar": "met", "least_change_taken_as_resolved": "10%"}, "Young's modulus": {"bar": "missed, with an error in a change of 20%, against a bar of 13% and 44% for predicting no change", "least_change_taken_as_resolved": "22%"}, "refractive index": {"bar": "missed, with an error in a change of 11%, against a bar of 3.5% and 22% for predicting no change", "least_change_taken_as_resolved": "13%"}, "mean bond length": {"bar": "missed, with an error in a change of 2.7% among films, against a bar of 2% and 22% for predicting no change", "least_change_taken_as_resolved": "4%"}, "mean coordination number": {"bar": "missed, with an error in a change of 13% (15% among films), against a bar of 10% and 69% for predicting no change", "least_change_taken_as_resolved": "17%"}}, "failed": {"Tauc gap, between like materials": "an error in a change of 29%, against a bar of 9% and 24% for predicting no change"}}, "atoms_in_the_cell": {"Ge": 25, "S": 36, "Si": 39}, "density_g_per_cm3": 2.922, "youngs_modulus_gpa": 54.404, "mean_coordination": 3.24, "mean_bond_length_angstrom": 2.31, "formation_energy_ev_per_atom": -0.166, "static_dielectric_constant": 11.507, "refractive_index": 3.033, "tauc_gap_ev": 1.303, "bulk_modulus_gpa": 34.796, "shear_modulus_gpa": 21.947, "electronic_dielectric_constant": 8.714, "hse06_gap_between_levels_at_gamma_ev": 0.808, "failures": [], "structure_from_the_learned_potential": {"cubic_cell_side_angstrom": 13.277, "positions_angstrom": {"Ge": [[5.53, 0.998, 3.095], [9.687, 7.642, 3.439], [8.765, 7.63, 5.637], [11.282, 12.801, 5.756], [0.266, 7.629, 3.867], [11.892, 11.587, 7.897], [4.177, 12.38, 5.47], [4.026, 10.459, 10.564], [8.168, 3.999, 2.962], [5.766, 11.814, 3.466], [5.091, 8.285, 4.397], [3.845, 10.225, 3.534], [10.057, 4.741, 13.069], [6.238, 8.919, 0.292], [3.346, 1.418, 4.616], [10.194, 3.844, 10.741], [5.285, 8.735, 9.463], [13.091, 9.986, 4.515], [9.584, 6.135, 9.863], [0.521, 11.748, 9.599], [7.497, 2.039, 1.562], [5.526, 4.955, 9.461], [12.795, 4.086, 10.916], [2.093, 10.853, 5.243], [9.447, 10.064, 2.902]], "S": [[2.711, 5.357, 5.533], [12.481, 7.603, 10.758], [6.527, 2.97, 12.962], [2.197, 13.117, 8.475], [10.193, 1.627, 8.081], [10.845, 11.219, 11.39], [7.644, 0.834, 5.675], [0.617, 13.193, 11.36], [8.514, 6.365, 0.188], [13.134, 3.208, 2.931], [13.017, 1.005, 5.521], [2.194, 7.698, 2.715], [5.817, 5.881, 11.535], [2.23, 4.345, 0.764], [2.491, 9.301, 6.924], [2.359, 6.135, 9.443], [11.884, 13.118, 2.29], [12.851, 2.586, 12.803], [9.12, 4.157, 6.692], [13.138, 9.528, 0.665], [2.656, 7.501, 12.666], [4.788, 5.699, 1.688], [7.815, 10.837, 4.475], [4.528, 0.395, 1.144], [7.471, 6.152, 8.592], [0.187, 2.62, 9.156], [5.748, 2.1, 8.201], [8.57, 1.078, 11.027], [5.891, 5.019, 5.687], [3.25, 2.368, 10.788], [9.793, 3.178, 1.465], [2.892, 10.895, 0.662], [12.799, 4.73, 6.097], [10.986, 6.585, 8.162], [7.972, 12.225, 0.684], [1.972, 0.392, 2.92]], "Si": [[8.357, 10.101, 0.687], [8.843, 0.252, 9.066], [10.209, 8.387, 7.318], [4.156, 12.45, 9.299], [6.619, 9.85, 7.794], [4.215, 6.82, 8.513], [1.071, 7.854, 9.655], [5.946, 7.412, 2.253], [11.917, 5.985, 0.707], [11.693, 6.448, 2.97], [0.046, 0.966, 3.437], [6.517, 7.87, 11.363], [12.003, 8.09, 12.805], [9.711, 1.302, 5.981], [1.748, 9.862, 10.599], [8.066, 6.362, 2.282], [0.673, 8.182, 7.402], [2.82, 6.353, 1.207], [8.739, 8.254, 10.702], [1.534, 1.318, 10.044], [6.97, 9.121, 5.57], [5.988, 12.688, 13.195], [9.73, 3.394, 4.78], [5.478, 11.899, 7.473], [4.376, 6.611, 6.07], [12.186, 9.526, 6.719], [1.717, 9.445, 12.9], [0.118, 4.14, 0.82], [11.796, 4.441, 4.235], [10.005, 9.4, 12.309], [6.536, 1.211, 11.749], [4.757, 10.689, 12.841], [10.009, 11.481, 9.396], [11.422, 11.496, 3.677], [4.938, 1.272, 10.032], [6.936, 0.395, 7.642], [7.729, 5.706, 6.499], [0.862, 6.4, 5.862], [8.788, 9.602, 8.775]]}}, "structure_relaxed_by_dft": {"cubic_cell_side_angstrom": 13.22, "positions_angstrom": {"Ge": [[5.288, 1.271, 2.843], [9.673, 7.619, 3.4], [8.74, 7.577, 5.597], [11.25, 12.772, 5.772], [0.287, 7.595, 3.796], [11.881, 11.522, 7.869], [4.003, 12.303, 5.572], [4.004, 10.43, 10.527], [8.271, 3.947, 2.886], [5.596, 12.049, 3.598], [5.084, 8.247, 4.36], [3.91, 10.234, 3.489], [10.099, 4.777, 13.008], [6.216, 8.848, 0.305], [3.288, 1.322, 4.498], [10.061, 3.749, 10.726], [5.226, 8.666, 9.413], [13.023, 9.951, 4.448], [9.584, 6.047, 9.882], [0.558, 11.731, 9.552], [7.53, 1.862, 1.801], [5.5, 4.9, 9.432], [12.661, 4.154, 10.934], [2.099, 10.722, 5.144], [9.431, 10.036, 2.93]], "S": [[2.709, 5.305, 5.497], [12.375, 7.741, 10.646], [6.697, 2.862, 13.037], [2.201, 13.121, 8.459], [10.117, 1.617, 8.068], [10.799, 11.155, 11.345], [7.573, 0.852, 5.625], [0.539, 13.172, 11.289], [8.416, 6.265, 0.159], [0.097, 3.229, 2.977], [12.986, 1.043, 5.559], [2.268, 7.64, 2.699], [5.713, 5.806, 11.515], [2.267, 4.305, 0.642], [2.496, 9.27, 6.883], [2.327, 6.077, 9.417], [11.695, 13.2, 2.349], [12.711, 2.538, 12.777], [9.099, 4.14, 6.69], [13.081, 9.618, 0.626], [2.626, 7.471, 12.577], [4.796, 5.624, 1.652], [7.818, 10.842, 4.47], [4.312, 0.367, 0.997], [7.424, 6.171, 8.546], [0.18, 2.702, 9.121], [5.745, 2.097, 8.154], [8.505, 0.612, 11.05], [5.868, 4.975, 5.626], [3.237, 2.384, 10.808], [10.113, 3.396, 1.596], [2.874, 10.874, 0.669], [12.674, 4.782, 6.025], [10.966, 6.514, 8.152], [7.83, 12.175, 0.837], [1.866, 0.238, 2.924]], "Si": [[8.326, 10.065, 0.736], [8.791, 0.18, 8.994], [10.184, 8.302, 7.301], [4.149, 12.452, 9.326], [6.576, 9.77, 7.746], [4.167, 6.754, 8.462], [1.066, 7.817, 9.594], [5.92, 7.351, 2.24], [11.976, 6.026, 0.617], [11.658, 6.405, 2.875], [0.01, 1.018, 3.462], [6.446, 7.778, 11.316], [11.999, 8.133, 12.733], [9.644, 1.302, 5.971], [1.734, 9.83, 10.538], [8.053, 6.328, 2.251], [0.692, 8.128, 7.333], [2.843, 6.295, 1.154], [8.691, 8.167, 10.672], [1.493, 1.392, 10.018], [6.969, 9.11, 5.502], [5.901, 12.648, 13.125], [9.716, 3.39, 4.779], [5.416, 11.813, 7.482], [4.37, 6.56, 6.027], [12.136, 9.467, 6.668], [1.729, 9.418, 12.855], [0.162, 4.115, 0.736], [11.776, 4.392, 4.112], [9.937, 9.352, 12.264], [6.549, 1.204, 11.736], [4.736, 10.625, 12.805], [9.981, 11.378, 9.339], [11.358, 11.515, 3.678], [4.941, 1.339, 10.031], [6.884, 0.368, 7.584], [7.687, 5.669, 6.479], [0.869, 6.362, 5.787], [8.745, 9.511, 8.747]]}}, "run_times": ["melt and quench on a learned NEP in LAMMPS, and an anneal on PET-MAD-S 1.6, 6 runs (100 atoms): 1,115 to 1,216 s each on 4 vCPUs (AMD EPYC).", "r²SCAN+rVV10 relaxation in VASP, 6 runs (100 atoms): 193 to 532 s each on 16 vCPUs (AMD EPYC, Intel Xeon).", "r²SCAN response to a field in VASP, 4 runs (100 atoms): 856 to 1,923 s each on 16 vCPUs (AMD EPYC, Intel Xeon).", "r²SCAN+rVV10 force constants in VASP, 4 runs (100 atoms): 270 to 729 s each on 16 vCPUs (AMD EPYC, Intel Xeon).", "r²SCAN+rVV10 elastic constants in VASP, 6 runs (100 atoms): 601 to 1,059 s each on 16 vCPUs (AMD EPYC, Intel Xeon).", "HSE06 levels in VASP, 4 runs (100 atoms): 80 to 102 s each on 16 vCPUs (AMD EPYC, Intel Xeon).", "r²SCAN optical spectrum in VASP, 4 runs (100 atoms): 303 to 732 s each on 16 vCPUs (AMD EPYC)."]}